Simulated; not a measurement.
{"formula": "K2Li4UO6", "space_group": "P-3m1", "property": "large polarons", "method": {"name": "r²SCAN, by Fröhlich's model and Feynman's solution of it, from the band masses, the Born charges and the vibrations at Γ", "program": "dft", "known_error": "In our tests on six simple semiconductors and halides, the electrons' coupling lay within 20% of the value that follows from measurements in five (listed by Devreese, arXiv:cond-mat/0004497) and was half of it in CuCl (whose measured phonon we took from memory), and holes, edges of d or f bands and compounds of Pb, Bi or Po weren't tested."}, "notes": ["Spin–orbit coupling is left out. Where an edge is made of the levels of U, other than s levels, it can change that carrier's mass severalfold, and the other values change with the mass.", "Masses are in electron masses, at the polar phonons' energy from each band edge, and α is the Fröhlich coupling. The model leaves out short-range forces, which can trap a carrier whatever its α.", "The remaining notes are on the crystal's structure and ground state.", "Where empty 5f levels set the gap, that in r²SCAN can be far narrower than a hybrid functional's, and we haven't tested it against measurement.", "With spin–orbit coupling a gap in r²SCAN is usually too narrow, so it needn't be nearer the real one than the gap without."], "caution": "Some of these results are doubtful; see the notes after them.", "structure": {"cell": {"a": 6.038, "c": 5.587}, "sites": [["K", "2d", "1/3", "2/3", 0.0387], ["Li", "1a", 0, 0, 0], ["Li", "3f", 0.5, 0, 0.5], ["U", "1b", 0, 0, 0.5], ["O", "6i", 0.1648, 0.8352, 0.7064]], "relaxed_in": "r²SCAN", "starting_structure": "a calculated one from the Materials Project"}, "values": {"electron_frohlich_coupling": null, "electron_polaron_binding_meV": null, "electron_polaron_mass_m_e": null, "hole_frohlich_coupling": null, "hole_polaron_binding_meV": null, "hole_polaron_mass_m_e": null, "mean_longitudinal_polar_phonon_meV": null}, "ground_state": {"method": "r²SCAN", "program": "dft", "energy_above_hull_meV_per_atom": 155, "magnetic_order": "none"}, "notes_on_the_results": {"notes": ["A vibration at Γ is imaginary, at 177i cm⁻¹, so the crystal would distort. That vibration's kinetic energy is 65% Li and 27% O.", "ε∞ is 3.08. What follows is for the undistorted crystal, and leaves out any vibration that stays imaginary with the long wave's own field. By the others, 1/ε∞ − 1/ε₀, as a mean over directions, is 0.222. The longitudinal polar modes that screen most lie between 32 and 88 meV. Of all this, only ε∞ counts as a value.", "Electrons, at A: the conductivity mass is 8.9, and α uses ⟨√m⟩² = 11. Summed over the polar modes, α is 11.58, and with a mean phonon of 59 meV the length √(ħ/2mω) is 2.4 Å. The polaron is bound by 1020 meV, and its mass is 8000. With the band's anisotropy, the coupling is taken to add to the polaron's mass as α = 15.37 would in a round band. By direction and band, the masses run from about 5.6 to 84 or more, so one mass stands for them only roughly. The polaron's binding and mass are unsure, since so strongly coupled a carrier may well trap itself and hop, which a large polaron's model doesn't describe. None of these numbers for the electrons counts as a value, since the crystal would distort.", "Holes, at M: the conductivity mass is 4.0, and α uses ⟨√m⟩² = 7.4, over 2 bands. Summed over the polar modes, α is 9.40, and with a mean phonon of 60 meV the length √(ħ/2mω) is 2.9 Å. The polaron is bound by 734 meV, and its mass is 690. With the band's anisotropy, the coupling is taken to add to the polaron's mass as α = 10.88 would in a round band. The bands' mixing, which is left out, would make the polaron heavier. By direction and band, the masses run from about 1.4 to 180 or more, so one mass stands for them only roughly. The polaron's binding and mass are unsure, since so strongly coupled a carrier may well trap itself and hop, which a large polaron's model doesn't describe. None of these numbers for the holes counts as a value, since the crystal would distort."]}, "run_times": {"this_property": ["r²SCAN DFPT Γ-point phonons, permittivity and Born charges with their ground state (13 atoms, 5×5×5 k-mesh, 6×6×6 k-mesh for the field's response in a reduced basis, 10×10×10 k-mesh for the sum of the electric susceptibility): 7.1 min on 16 vCPUs (Intel Xeon).", "r²SCAN single point with band energies (13 atoms, 4×4×4 k-mesh, bands at 56 k-points): 16 s on 4 vCPUs (Intel Xeon).", "r²SCAN single point with band energies (13 atoms, 4×4×4 k-mesh, bands at 98 k-points): 9 s on 16 vCPUs (Intel Xeon).", "Together these used 2.0 vCPU-hours."]}}